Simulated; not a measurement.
{"series": "Ions by the loss of F from MOF2, in the gas", "what_changes": "the central atom, M", "about": "These values are gathered from the members' own records, and the series may have further members that aren't given here. A pair of members is compared in the methods that have both. The methods disagree on it if two put it in opposite orders, each by more than any stated margin, and it's otherwise too close to tell if one is within that margin. Signs are counted likewise. A percentage is null where the mean size is within the margin. Agreement between methods doesn't show that they're right.", "quantities": [{"quantity": "the threshold at 0 K of dissociative attachment, with the electron on what is lost, in eV", "methods_and_checks": ["A threshold is the least energy that an electron has to bring for the parts at rest, with no barrier or resonance calculated, and a negative one means that the step gives out energy. Single points in PySCF, in a triple-zeta basis with diffuse functions (quadruple zeta for CCSD(T)), on ωB97X-D3(BJ) structures, with a shared spin–orbit shift and, unless the value is vertical, zero-point energy. A member may never have been made. Each ion has the lowest form that any start reached. Other isomers weren't searched for, and may lie lower. Thresholds of attachment aren't checked against measurements."], "members": [{"member": "e⁻ + TiOF2 → TiOF + F⁻", "note": "ωB97M-V is 0.36 eV from CCSD(T) for this value, so the main value is unsure. In r²SCAN-D4, TiOF slid away from the electronic state that it started in.", "ωB97M-V": 2.86, "PBE0-D3(BJ)": 2.97, "r²SCAN-D4": 3.19, "B2GP-PLYP-D3(BJ)": 3.09, "CCSD(T)": 3.21}, {"member": "e⁻ + ZrOF2 → ZrOF + F⁻", "ωB97M-V": 3.23, "PBE0-D3(BJ)": 3.13, "r²SCAN-D4": 3.17, "B2GP-PLYP-D3(BJ)": 3.1, "CCSD(T)": 3.17}, {"member": "e⁻ + HfOF2 → HfOF + F⁻", "ωB97M-V": 3.05, "PBE0-D3(BJ)": 2.93, "r²SCAN-D4": 3.02, "B2GP-PLYP-D3(BJ)": 2.92, "CCSD(T)": 3.0}, {"member": "e⁻ + VOF2 → VOF + F⁻", "note": "ωB97M-V is 0.37 eV from CCSD(T) for this value, so the main value is unsure.", "ωB97M-V": 2.12, "PBE0-D3(BJ)": 2.23, "r²SCAN-D4": 2.76, "B2GP-PLYP-D3(BJ)": 2.38, "CCSD(T)": 2.49}, {"member": "e⁻ + NbOF2 → NbOF + F⁻", "ωB97M-V": 3.02, "PBE0-D3(BJ)": 3.0, "r²SCAN-D4": 3.11, "B2GP-PLYP-D3(BJ)": 3.03, "CCSD(T)": 3.09}, {"member": "e⁻ + TaOF2 → TaOF + F⁻", "note": "In ωB97M-V, TaOF is a mixture of spins (⟨S²⟩ is 0.41, against 0.00 for a pure singlet), and no energy is corrected for that.", "ωB97M-V": 3.32, "PBE0-D3(BJ)": 3.41, "r²SCAN-D4": 3.52, "B2GP-PLYP-D3(BJ)": 3.38, "CCSD(T)": 3.3}, {"member": "e⁻ + CrOF2 → CrOF + F⁻", "note": "In the reference determinant of B2GP-PLYP-D3(BJ), CrOF2 is a mixture of spins (⟨S²⟩ is 2.41, against 2.00 for a pure triplet), which makes B2GP-PLYP-D3(BJ) less sure. In the reference determinant of B2GP-PLYP-D3(BJ), CrOF is a mixture of spins (⟨S²⟩ is 4.19, against 3.75 for a pure quartet), which makes B2GP-PLYP-D3(BJ) less sure.", "ωB97M-V": 1.53, "PBE0-D3(BJ)": 1.57, "r²SCAN-D4": 1.85, "B2GP-PLYP-D3(BJ)": 1.61, "CCSD(T)": 1.72}, {"member": "e⁻ + MoOF2 → MoOF + F⁻", "ωB97M-V": 2.25, "PBE0-D3(BJ)": 2.22, "r²SCAN-D4": 2.32, "B2GP-PLYP-D3(BJ)": 2.19, "CCSD(T)": 2.16}, {"member": "e⁻ + WOF2 → WOF + F⁻", "ωB97M-V": 2.87, "PBE0-D3(BJ)": 2.66, "r²SCAN-D4": 2.82, "B2GP-PLYP-D3(BJ)": 2.85, "CCSD(T)": 2.77}, {"member": "e⁻ + MnOF2 → MnOF + F⁻", "note": "CCSD(T) is unsure, since its triples move it by 0.78 eV for this value. In the reference determinant of CCSD(T), MnOF2 is a mixture of spins (⟨S²⟩ is 4.24, against 3.75 for a pure quartet), which makes CCSD(T) and B2GP-PLYP-D3(BJ) less sure. Its own record has more doubts.", "ωB97M-V": 0.66, "PBE0-D3(BJ)": 0.78, "r²SCAN-D4": 1.5, "B2GP-PLYP-D3(BJ)": 0.06, "CCSD(T)": 0.92}, {"member": "e⁻ + ReOF2 → ReOF + F⁻", "ωB97M-V": 2.11, "PBE0-D3(BJ)": 2.17, "r²SCAN-D4": 2.32, "B2GP-PLYP-D3(BJ)": 2.14, "CCSD(T)": 2.06}, {"member": "e⁻ + FeOF2 → FeOF + F⁻", "note": "The double hybrid lies 1.30 eV outside the other functionals' range for this value. Either side may be wrong, as where one determinant describes a species badly. In the reference determinant of B2GP-PLYP-D3(BJ), FeOF2 is a mixture of spins (⟨S²⟩ is 6.86, against 6.00 for a pure quintet), which makes B2GP-PLYP-D3(BJ) less sure. Its own record has more doubts.", "ωB97M-V": 0.09, "PBE0-D3(BJ)": 0.19, "r²SCAN-D4": 0.76, "B2GP-PLYP-D3(BJ)": -1.21, "CCSD(T)": 0.21}, {"member": "e⁻ + RuOF2 → RuOF + F⁻", "note": "The methods disagree on the spin of RuOF: the quartet is lower in r²SCAN-D4, by up to 0.03 eV. The relaxed RuOF is taken as the doublet in every method. In the reference determinant of B2GP-PLYP-D3(BJ), RuOF is a mixture of spins (⟨S²⟩ is 0.97, against 0.75 for a pure doublet), which makes B2GP-PLYP-D3(BJ) less sure.", "ωB97M-V": 0.8, "PBE0-D3(BJ)": 0.96, "r²SCAN-D4": 1.26, "B2GP-PLYP-D3(BJ)": 0.92, "CCSD(T)": 0.85}, {"member": "e⁻ + OsOF2 → OsOF + F⁻", "ωB97M-V": 1.37, "PBE0-D3(BJ)": 1.55, "r²SCAN-D4": 1.89, "B2GP-PLYP-D3(BJ)": 1.42, "CCSD(T)": 1.4}, {"member": "e⁻ + CoOF2 → CoOF + F⁻", "ωB97M-V": -0.79, "PBE0-D3(BJ)": -0.63, "r²SCAN-D4": 0.04, "B2GP-PLYP-D3(BJ)": -0.2, "CCSD(T)": -0.51}, {"member": "e⁻ + RhOF2 → RhOF + F⁻", "ωB97M-V": -0.17, "PBE0-D3(BJ)": 0.09, "r²SCAN-D4": 0.59, "B2GP-PLYP-D3(BJ)": 0.15, "CCSD(T)": 0.12}, {"member": "e⁻ + IrOF2 → IrOF + F⁻", "ωB97M-V": -0.07, "PBE0-D3(BJ)": 0.13, "r²SCAN-D4": 0.29, "B2GP-PLYP-D3(BJ)": -0.27, "CCSD(T)": -0.36}, {"member": "e⁻ + PtOF2 → PtOF + F⁻", "note": "The methods disagree on the spin of PtOF: the doublet is lower in r²SCAN-D4, by up to 0.22 eV. The relaxed PtOF is taken as the quartet in every method.", "ωB97M-V": -0.81, "PBE0-D3(BJ)": -0.62, "r²SCAN-D4": -0.23, "B2GP-PLYP-D3(BJ)": -0.78, "CCSD(T)": -0.68}, {"member": "e⁻ + BOF2 → BOF + F⁻", "ωB97M-V": -0.19, "PBE0-D3(BJ)": 0.0, "r²SCAN-D4": 0.05, "B2GP-PLYP-D3(BJ)": -0.28, "CCSD(T)": -0.25}, {"member": "e⁻ + AlOF2 → AlOF + F⁻", "ωB97M-V": 1.64, "PBE0-D3(BJ)": 1.73, "r²SCAN-D4": 1.73, "B2GP-PLYP-D3(BJ)": 1.5, "CCSD(T)": 1.59}, {"member": "e⁻ + COF2 → FCO + F⁻", "ωB97M-V": 1.92, "PBE0-D3(BJ)": 1.94, "r²SCAN-D4": 1.86, "B2GP-PLYP-D3(BJ)": 1.75, "CCSD(T)": 1.83}, {"member": "e⁻ + SiOF2 → SiOF + F⁻", "ωB97M-V": 2.82, "PBE0-D3(BJ)": 2.74, "r²SCAN-D4": 2.75, "B2GP-PLYP-D3(BJ)": 2.77, "CCSD(T)": 2.89}, {"member": "e⁻ + GeOF2 → GeOF + F⁻", "ωB97M-V": 1.09, "PBE0-D3(BJ)": 1.12, "r²SCAN-D4": 1.14, "B2GP-PLYP-D3(BJ)": 1.39, "CCSD(T)": 1.32}, {"member": "e⁻ + SnOF2 → SnOF + F⁻", "ωB97M-V": 0.25, "PBE0-D3(BJ)": 0.3, "r²SCAN-D4": 0.44, "B2GP-PLYP-D3(BJ)": 0.38, "CCSD(T)": 0.53}, {"member": "e⁻ + PbOF2 → PbOF + F⁻", "ωB97M-V": -1.17, "PBE0-D3(BJ)": -1.13, "r²SCAN-D4": -0.98, "B2GP-PLYP-D3(BJ)": -1.17, "CCSD(T)": -0.96}, {"member": "e⁻ + POF2 → POF + F⁻", "ωB97M-V": -0.24, "PBE0-D3(BJ)": 0.1, "r²SCAN-D4": 0.24, "B2GP-PLYP-D3(BJ)": -0.17, "CCSD(T)": -0.18}, {"member": "e⁻ + AsOF2 → AsOF + F⁻", "ωB97M-V": -0.9, "PBE0-D3(BJ)": -0.69, "r²SCAN-D4": -0.6, "B2GP-PLYP-D3(BJ)": -1.16, "CCSD(T)": -0.98}, {"member": "e⁻ + SbOF2 → SbOF + F⁻", "ωB97M-V": -0.26, "PBE0-D3(BJ)": -0.17, "r²SCAN-D4": -0.15, "B2GP-PLYP-D3(BJ)": -0.55, "CCSD(T)": -0.44}, {"member": "e⁻ + SOF2 → SOF + F⁻", "ωB97M-V": 0.68, "PBE0-D3(BJ)": 0.65, "r²SCAN-D4": 0.68, "B2GP-PLYP-D3(BJ)": 0.52, "CCSD(T)": 0.64}, {"member": "e⁻ + SeOF2 → SeOF + F⁻", "ωB97M-V": 0.35, "PBE0-D3(BJ)": 0.37, "r²SCAN-D4": 0.43, "B2GP-PLYP-D3(BJ)": 0.31, "CCSD(T)": 0.43}, {"member": "e⁻ + TeOF2 → TeOF + F⁻", "ωB97M-V": 0.73, "PBE0-D3(BJ)": 0.74, "r²SCAN-D4": 0.81, "B2GP-PLYP-D3(BJ)": 0.72, "CCSD(T)": 0.87}], "agreement": {"margin": 0.05, "all methods": {"on_each_member's_sign": {"agree": 25, "disagree": 4, "too_close_to_tell": 2}, "on_each_pair's_order": {"agree": 409, "disagree": 33, "too_close_to_tell": 23}}, "PBE0-D3(BJ) against ωB97M-V": {"on_each_member's_sign": {"agree": 27, "disagree": 3, "too_close_to_tell": 1}, "on_each_pair's_order": {"agree": 445, "disagree": 0, "too_close_to_tell": 20}, "mean_difference": 0.0735, "mean_absolute_difference_as_percent_of_the_mean_size": 8.0, "mean_absolute_difference_in_changes_between_members_as_percent_of_their_mean_size": 8.2}, "r²SCAN-D4 against ωB97M-V": {"on_each_member's_sign": {"agree": 26, "disagree": 3, "too_close_to_tell": 2}, "on_each_pair's_order": {"agree": 428, "disagree": 16, "too_close_to_tell": 21}, "mean_difference": 0.272, "mean_absolute_difference_as_percent_of_the_mean_size": 20.7, "mean_absolute_difference_in_changes_between_members_as_percent_of_their_mean_size": 19.4}, "B2GP-PLYP-D3(BJ) against ωB97M-V": {"on_each_member's_sign": {"agree": 29, "disagree": 2}, "on_each_pair's_order": {"agree": 426, "disagree": 20, "too_close_to_tell": 19}, "mean_difference": -0.0442, "mean_absolute_difference_as_percent_of_the_mean_size": 13.7, "mean_absolute_difference_in_changes_between_members_as_percent_of_their_mean_size": 18.8}, "CCSD(T) against ωB97M-V": {"on_each_member's_sign": {"agree": 30, "disagree": 1}, "on_each_pair's_order": {"agree": 441, "disagree": 9, "too_close_to_tell": 15}, "mean_difference": 0.0661, "mean_absolute_difference_as_percent_of_the_mean_size": 10.1, "mean_absolute_difference_in_changes_between_members_as_percent_of_their_mean_size": 11.6}}}, {"quantity": "the threshold at 0 K of dissociative ionisation, in eV", "methods_and_checks": ["A threshold is the least energy that an electron has to bring for the parts at rest, with no barrier or resonance calculated, and a negative one means that the step gives out energy. Single points in PySCF, in a triple-zeta basis with diffuse functions (quadruple zeta for CCSD(T)), on ωB97X-D3(BJ) structures, with a shared spin–orbit shift and, unless the value is vertical, zero-point energy. A member may never have been made. Each ion has the lowest form that any start reached. Other isomers weren't searched for, and may lie lower. The check that follows covers only the members that are marked as within it. On 16 measured thresholds of dissociative ionisation (of halomethanes, three hydrides and three carbonyls), ωB97M-V is off by a mean of 0.25 eV (2.1%), which passes the limit of 3% that was set beforehand, as do its trends."], "members": [{"member": "e⁻ + TiOF2 → TiOF⁺ + F + 2 e⁻", "ωB97M-V": 14.15, "PBE0-D3(BJ)": 14.08, "r²SCAN-D4": 14.18, "B2GP-PLYP-D3(BJ)": 14.05, "CCSD(T)": 14.21}, {"member": "e⁻ + ZrOF2 → ZrOF⁺ + F + 2 e⁻", "ωB97M-V": 13.67, "PBE0-D3(BJ)": 13.56, "r²SCAN-D4": 13.65, "B2GP-PLYP-D3(BJ)": 13.63, "CCSD(T)": 13.68}, {"member": "e⁻ + HfOF2 → HfOF⁺ + F + 2 e⁻", "ωB97M-V": 14.13, "PBE0-D3(BJ)": 14.0, "r²SCAN-D4": 14.14, "B2GP-PLYP-D3(BJ)": 14.07, "CCSD(T)": 14.08}, {"member": "e⁻ + VOF2 → VOF⁺ + F + 2 e⁻", "ωB97M-V": 14.33, "PBE0-D3(BJ)": 14.3, "r²SCAN-D4": 14.54, "B2GP-PLYP-D3(BJ)": 14.3, "CCSD(T)": 14.47}, {"member": "e⁻ + NbOF2 → NbOF⁺ + F + 2 e⁻", "ωB97M-V": 14.28, "PBE0-D3(BJ)": 14.26, "r²SCAN-D4": 14.48, "B2GP-PLYP-D3(BJ)": 14.31, "CCSD(T)": 14.41}, {"member": "e⁻ + TaOF2 → TaOF⁺ + F + 2 e⁻", "ωB97M-V": 14.88, "PBE0-D3(BJ)": 14.75, "r²SCAN-D4": 14.9, "B2GP-PLYP-D3(BJ)": 14.78, "CCSD(T)": 14.81}, {"member": "e⁻ + CrOF2 → CrOF⁺ + F + 2 e⁻", "note": "In the reference determinant of B2GP-PLYP-D3(BJ), CrOF2 is a mixture of spins (⟨S²⟩ is 2.41, against 2.00 for a pure triplet), which makes B2GP-PLYP-D3(BJ) less sure. In the reference determinant of CCSD(T), CrOF⁺ is a mixture of spins (⟨S²⟩ is 2.27, against 2.00 for a pure triplet), which makes CCSD(T) and B2GP-PLYP-D3(BJ) less sure.", "ωB97M-V": 14.26, "PBE0-D3(BJ)": 14.23, "r²SCAN-D4": 14.5, "B2GP-PLYP-D3(BJ)": 14.48, "CCSD(T)": 14.39}, {"member": "e⁻ + MoOF2 → MoOF⁺ + F + 2 e⁻", "ωB97M-V": 13.97, "PBE0-D3(BJ)": 13.97, "r²SCAN-D4": 14.22, "B2GP-PLYP-D3(BJ)": 13.96, "CCSD(T)": 14.04}, {"member": "e⁻ + WOF2 → WOF⁺ + F + 2 e⁻", "ωB97M-V": 14.99, "PBE0-D3(BJ)": 14.71, "r²SCAN-D4": 14.85, "B2GP-PLYP-D3(BJ)": 14.88, "CCSD(T)": 14.92}, {"member": "e⁻ + MnOF2 → MnOF⁺ + F + 2 e⁻", "note": "In the reference determinant of CCSD(T), MnOF2 is a mixture of spins (⟨S²⟩ is 4.24, against 3.75 for a pure quartet), which makes CCSD(T) and B2GP-PLYP-D3(BJ) less sure. In ωB97M-V, MnOF⁺ is a mixture of spins (⟨S²⟩ is 4.52, against 3.75 for a pure quartet), and no energy is corrected for that.", "ωB97M-V": 14.38, "PBE0-D3(BJ)": 14.33, "r²SCAN-D4": 14.69, "B2GP-PLYP-D3(BJ)": 14.1, "CCSD(T)": 14.6}, {"member": "e⁻ + ReOF2 → ReOF⁺ + F + 2 e⁻", "ωB97M-V": 14.72, "PBE0-D3(BJ)": 14.46, "r²SCAN-D4": 14.64, "B2GP-PLYP-D3(BJ)": 14.7, "CCSD(T)": 14.52}, {"member": "e⁻ + FeOF2 → FeOF⁺ + F + 2 e⁻", "note": "The methods disagree on the spin of FeOF⁺: the triplet is lower in B2GP-PLYP-D3(BJ), by up to 0.04 eV. The relaxed FeOF⁺ is taken as the quintet in every method. The methods disagree on the spin of FeOF⁺: the septet is lower in B2GP-PLYP-D3(BJ), by up to 0.09 eV. The relaxed FeOF⁺ is taken as the quintet in every method. Its own record has more doubts.", "ωB97M-V": 14.25, "PBE0-D3(BJ)": 14.17, "r²SCAN-D4": 14.38, "B2GP-PLYP-D3(BJ)": 13.74, "CCSD(T)": 14.32}, {"member": "e⁻ + RuOF2 → RuOF⁺ + F + 2 e⁻", "ωB97M-V": 13.25, "PBE0-D3(BJ)": 13.35, "r²SCAN-D4": 13.75, "B2GP-PLYP-D3(BJ)": 13.21, "CCSD(T)": 13.32}, {"member": "e⁻ + OsOF2 → OsOF⁺ + F + 2 e⁻", "note": "The methods disagree on the spin of OsOF⁺: the triplet is lower in PBE0-D3(BJ) and r²SCAN-D4, by up to 0.13 eV. The relaxed OsOF⁺ is taken as the singlet in every method. In ωB97M-V, OsOF⁺ is a mixture of spins (⟨S²⟩ is 0.50, against 0.00 for a pure singlet), and no energy is corrected for that.", "ωB97M-V": 14.33, "PBE0-D3(BJ)": 14.29, "r²SCAN-D4": 14.48, "B2GP-PLYP-D3(BJ)": 14.27, "CCSD(T)": 14.3}, {"member": "e⁻ + CoOF2 → CoOF⁺ + F + 2 e⁻", "note": "ωB97M-V is 0.51 eV from CCSD(T) for this value, so the main value is unsure. CCSD(T) is unsure, since its triples move it by 0.69 eV for this value. Its own record has more doubts.", "ωB97M-V": 13.96, "PBE0-D3(BJ)": 13.9, "r²SCAN-D4": 14.58, "B2GP-PLYP-D3(BJ)": 15.16, "CCSD(T)": 14.47}, {"member": "e⁻ + RhOF2 → RhOF⁺ + F + 2 e⁻", "note": "In the reference determinant of B2GP-PLYP-D3(BJ), RhOF⁺ is a mixture of spins (⟨S²⟩ is 1.04, against 0.75 for a pure doublet), which makes B2GP-PLYP-D3(BJ) less sure.", "ωB97M-V": 13.48, "PBE0-D3(BJ)": 13.53, "r²SCAN-D4": 13.87, "B2GP-PLYP-D3(BJ)": 13.86, "CCSD(T)": 13.58}, {"member": "e⁻ + IrOF2 → IrOF⁺ + F + 2 e⁻", "note": "In the reference determinant of B2GP-PLYP-D3(BJ), IrOF⁺ is a mixture of spins (⟨S²⟩ is 0.90, against 0.75 for a pure doublet), which makes B2GP-PLYP-D3(BJ) less sure.", "ωB97M-V": 13.84, "PBE0-D3(BJ)": 13.89, "r²SCAN-D4": 14.16, "B2GP-PLYP-D3(BJ)": 13.89, "CCSD(T)": 13.67}, {"member": "e⁻ + PtOF2 → PtOF⁺ + F + 2 e⁻", "note": "In the reference determinant of CCSD(T), PtOF⁺ is a mixture of spins (⟨S²⟩ is 2.18, against 2.00 for a pure triplet), which makes CCSD(T) and B2GP-PLYP-D3(BJ) less sure.", "ωB97M-V": 13.53, "PBE0-D3(BJ)": 13.53, "r²SCAN-D4": 13.75, "B2GP-PLYP-D3(BJ)": 13.74, "CCSD(T)": 13.5}, {"member": "e⁻ + BOF2 → BOF⁺ + F + 2 e⁻", "ωB97M-V": 16.06, "PBE0-D3(BJ)": 16.11, "r²SCAN-D4": 16.2, "B2GP-PLYP-D3(BJ)": 16.11, "CCSD(T)": 16.17}, {"member": "e⁻ + AlOF2 → AlOF⁺ + F + 2 e⁻", "ωB97M-V": 15.17, "PBE0-D3(BJ)": 15.11, "r²SCAN-D4": 15.25, "B2GP-PLYP-D3(BJ)": 15.21, "CCSD(T)": 15.29}, {"member": "e⁻ + COF2 → FCO⁺ + F + 2 e⁻", "ωB97M-V": 14.56, "PBE0-D3(BJ)": 14.62, "r²SCAN-D4": 14.65, "B2GP-PLYP-D3(BJ)": 14.45, "CCSD(T)": 14.49}, {"member": "e⁻ + SiOF2 → SiOF⁺ + F + 2 e⁻", "ωB97M-V": 16.23, "PBE0-D3(BJ)": 16.19, "r²SCAN-D4": 16.26, "B2GP-PLYP-D3(BJ)": 16.15, "CCSD(T)": 16.24}, {"member": "e⁻ + GeOF2 → GeOF⁺ + F + 2 e⁻", "ωB97M-V": 14.79, "PBE0-D3(BJ)": 14.71, "r²SCAN-D4": 14.82, "B2GP-PLYP-D3(BJ)": 14.71, "CCSD(T)": 14.8}, {"member": "e⁻ + SnOF2 → SnOF⁺ + F + 2 e⁻", "note": "The triplet of SnOF⁺ lies too close to its singlet to be sure of its spin.", "ωB97M-V": 13.81, "PBE0-D3(BJ)": 13.67, "r²SCAN-D4": 13.8, "B2GP-PLYP-D3(BJ)": 13.71, "CCSD(T)": 13.8}, {"member": "e⁻ + PbOF2 → PbOF⁺ + F + 2 e⁻", "note": "The methods disagree on the spin of PbOF⁺: the triplet is lower in PBE0-D3(BJ) and B2GP-PLYP-D3(BJ), by up to 0.13 eV. The relaxed PbOF⁺ is taken as the singlet in every method.", "ωB97M-V": 11.95, "PBE0-D3(BJ)": 11.96, "r²SCAN-D4": 12.22, "B2GP-PLYP-D3(BJ)": 12.09, "CCSD(T)": 12.18}, {"member": "e⁻ + POF2 → POF⁺ + F + 2 e⁻", "ωB97M-V": 15.02, "PBE0-D3(BJ)": 15.1, "r²SCAN-D4": 15.16, "B2GP-PLYP-D3(BJ)": 15.14, "CCSD(T)": 15.1}, {"member": "e⁻ + AsOF2 → AsOF⁺ + F + 2 e⁻", "ωB97M-V": 13.67, "PBE0-D3(BJ)": 13.72, "r²SCAN-D4": 13.9, "B2GP-PLYP-D3(BJ)": 13.62, "CCSD(T)": 13.82}, {"member": "e⁻ + SbOF2 → SbOF⁺ + F + 2 e⁻", "ωB97M-V": 13.34, "PBE0-D3(BJ)": 13.27, "r²SCAN-D4": 13.41, "B2GP-PLYP-D3(BJ)": 13.29, "CCSD(T)": 13.39}, {"member": "e⁻ + SOF2 → SOF⁺ + F + 2 e⁻", "ωB97M-V": 13.76, "PBE0-D3(BJ)": 13.84, "r²SCAN-D4": 13.9, "B2GP-PLYP-D3(BJ)": 13.68, "CCSD(T)": 13.7}, {"member": "e⁻ + SeOF2 → SeOF⁺ + F + 2 e⁻", "ωB97M-V": 13.57, "PBE0-D3(BJ)": 13.59, "r²SCAN-D4": 13.66, "B2GP-PLYP-D3(BJ)": 13.44, "CCSD(T)": 13.51}, {"member": "e⁻ + TeOF2 → TeOF⁺ + F + 2 e⁻", "ωB97M-V": 13.53, "PBE0-D3(BJ)": 13.48, "r²SCAN-D4": 13.56, "B2GP-PLYP-D3(BJ)": 13.34, "CCSD(T)": 13.46}], "agreement": {"margin": 0.05, "all methods": {"on_each_member's_sign": {"agree": 31, "disagree": 0}, "on_each_pair's_order": {"agree": 376, "disagree": 47, "too_close_to_tell": 42}}, "PBE0-D3(BJ) against ωB97M-V": {"on_each_member's_sign": {"agree": 31, "disagree": 0}, "on_each_pair's_order": {"agree": 433, "disagree": 2, "too_close_to_tell": 30}, "mean_difference": -0.0381, "mean_absolute_difference_as_percent_of_the_mean_size": 0.5, "mean_absolute_difference_in_changes_between_members_as_percent_of_their_mean_size": 11.0}, "r²SCAN-D4 against ωB97M-V": {"on_each_member's_sign": {"agree": 31, "disagree": 0}, "on_each_pair's_order": {"agree": 412, "disagree": 16, "too_close_to_tell": 37}, "mean_difference": 0.151, "mean_absolute_difference_as_percent_of_the_mean_size": 1.2, "mean_absolute_difference_in_changes_between_members_as_percent_of_their_mean_size": 20.0}, "B2GP-PLYP-D3(BJ) against ωB97M-V": {"on_each_member's_sign": {"agree": 31, "disagree": 0}, "on_each_pair's_order": {"agree": 403, "disagree": 30, "too_close_to_tell": 32}, "mean_difference": 0.00677, "mean_absolute_difference_as_percent_of_the_mean_size": 1.1, "mean_absolute_difference_in_changes_between_members_as_percent_of_their_mean_size": 25.7}, "CCSD(T) against ωB97M-V": {"on_each_member's_sign": {"agree": 31, "disagree": 0}, "on_each_pair's_order": {"agree": 421, "disagree": 12, "too_close_to_tell": 32}, "mean_difference": 0.0445, "mean_absolute_difference_as_percent_of_the_mean_size": 0.7, "mean_absolute_difference_in_changes_between_members_as_percent_of_their_mean_size": 15.8}}}, {"quantity": "the threshold at 0 K of dissociative attachment, with the electron on what remains, in eV", "methods_and_checks": ["A threshold is the least energy that an electron has to bring for the parts at rest, with no barrier or resonance calculated, and a negative one means that the step gives out energy. Single points in PySCF, in a triple-zeta basis with diffuse functions (quadruple zeta for CCSD(T)), on ωB97X-D3(BJ) structures, with a shared spin–orbit shift and, unless the value is vertical, zero-point energy. A member may never have been made. Each ion has the lowest form that any start reached. Other isomers weren't searched for, and may lie lower. Thresholds of attachment aren't checked against measurements."], "members": [{"member": "e⁻ + TiOF2 → TiOF⁻ + F", "note": "The singlet of TiOF⁻ lies too close to its triplet to be sure of its spin.", "ωB97M-V": 4.89, "PBE0-D3(BJ)": 4.74, "r²SCAN-D4": 4.99, "B2GP-PLYP-D3(BJ)": 5.1, "CCSD(T)": 5.12}, {"member": "e⁻ + ZrOF2 → ZrOF⁻ + F", "ωB97M-V": 5.09, "PBE0-D3(BJ)": 5.03, "r²SCAN-D4": 5.11, "B2GP-PLYP-D3(BJ)": 5.01, "CCSD(T)": 4.81}, {"member": "e⁻ + HfOF2 → HfOF⁻ + F", "ωB97M-V": 4.47, "PBE0-D3(BJ)": 4.43, "r²SCAN-D4": 4.72, "B2GP-PLYP-D3(BJ)": 4.46, "CCSD(T)": 4.31}, {"member": "e⁻ + VOF2 → VOF⁻ + F", "ωB97M-V": 3.94, "PBE0-D3(BJ)": 3.8, "r²SCAN-D4": 4.27, "B2GP-PLYP-D3(BJ)": 4.24, "CCSD(T)": 4.22}, {"member": "e⁻ + NbOF2 → NbOF⁻ + F", "note": "The doublet of NbOF⁻ lies too close to its quartet to be sure of its spin.", "ωB97M-V": 4.96, "PBE0-D3(BJ)": 4.78, "r²SCAN-D4": 5.01, "B2GP-PLYP-D3(BJ)": 5.05, "CCSD(T)": 4.97}, {"member": "e⁻ + TaOF2 → TaOF⁻ + F", "ωB97M-V": 4.98, "PBE0-D3(BJ)": 5.04, "r²SCAN-D4": 5.25, "B2GP-PLYP-D3(BJ)": 5.08, "CCSD(T)": 4.95}, {"member": "e⁻ + CrOF2 → CrOF⁻ + F", "note": "CCSD(T) is unsure, since its triples move it by 0.74 eV for this value. In the reference determinant of B2GP-PLYP-D3(BJ), CrOF2 is a mixture of spins (⟨S²⟩ is 2.41, against 2.00 for a pure triplet), which makes B2GP-PLYP-D3(BJ) less sure.", "ωB97M-V": 3.28, "PBE0-D3(BJ)": 3.22, "r²SCAN-D4": 3.66, "B2GP-PLYP-D3(BJ)": 3.14, "CCSD(T)": 3.62}, {"member": "e⁻ + MoOF2 → MoOF⁻ + F", "ωB97M-V": 4.2, "PBE0-D3(BJ)": 4.31, "r²SCAN-D4": 4.52, "B2GP-PLYP-D3(BJ)": 4.26, "CCSD(T)": 4.14}, {"member": "e⁻ + WOF2 → WOF⁻ + F", "note": "The methods disagree on the spin of WOF⁻: the singlet is lower in r²SCAN-D4, by up to 0.08 eV. The relaxed WOF⁻ is taken as the triplet in every method.", "ωB97M-V": 4.28, "PBE0-D3(BJ)": 4.28, "r²SCAN-D4": 4.67, "B2GP-PLYP-D3(BJ)": 4.4, "CCSD(T)": 4.28}, {"member": "e⁻ + MnOF2 → MnOF⁻ + F", "note": "CCSD(T) is unsure, since its triples move it by 0.65 eV for this value. The double hybrid lies 0.82 eV outside the other functionals' range for this value. Either side may be wrong, as where one determinant describes a species badly. Its own record has more doubts.", "ωB97M-V": 1.73, "PBE0-D3(BJ)": 1.76, "r²SCAN-D4": 2.45, "B2GP-PLYP-D3(BJ)": 0.91, "CCSD(T)": 1.85}, {"member": "e⁻ + ReOF2 → ReOF⁻ + F", "ωB97M-V": 3.22, "PBE0-D3(BJ)": 3.25, "r²SCAN-D4": 3.53, "B2GP-PLYP-D3(BJ)": 3.21, "CCSD(T)": 3.08}, {"member": "e⁻ + FeOF2 → FeOF⁻ + F", "note": "ωB97M-V is 0.46 eV from CCSD(T) for this value, so the main value is unsure. The double hybrid lies 1.00 eV outside the other functionals' range for this value. Either side may be wrong, as where one determinant describes a species badly. Its own record has more doubts.", "ωB97M-V": 0.89, "PBE0-D3(BJ)": 1.09, "r²SCAN-D4": 1.82, "B2GP-PLYP-D3(BJ)": -0.12, "CCSD(T)": 1.35}, {"member": "e⁻ + RuOF2 → RuOF⁻ + F", "note": "The methods disagree on the spin of RuOF⁻: in CCSD(T) the singlet, at the neutral's structure, is 0.15 eV below the relaxed quintet that is given, in electronic energy. The methods disagree on the spin of RuOF⁻: the singlet is lower in ωB97M-V, by up to 0.02 eV. The relaxed RuOF⁻ is taken as the quintet in every method. CCSD(T) is unsure, since its triples move it by 0.68 eV for this value. Its own record has more doubts.", "ωB97M-V": 2.2, "PBE0-D3(BJ)": 2.04, "r²SCAN-D4": 2.39, "B2GP-PLYP-D3(BJ)": 2.4, "CCSD(T)": 2.3}, {"member": "e⁻ + OsOF2 → OsOF⁻ + F", "ωB97M-V": 2.1, "PBE0-D3(BJ)": 2.1, "r²SCAN-D4": 2.38, "B2GP-PLYP-D3(BJ)": 2.02, "CCSD(T)": 1.86}, {"member": "e⁻ + CoOF2 → CoOF⁻ + F", "note": "ωB97M-V is 0.45 eV from CCSD(T) for this value, so the main value is unsure.", "ωB97M-V": -0.23, "PBE0-D3(BJ)": 0.07, "r²SCAN-D4": 0.86, "B2GP-PLYP-D3(BJ)": 0.74, "CCSD(T)": 0.22}, {"member": "e⁻ + RhOF2 → RhOF⁻ + F", "ωB97M-V": 0.48, "PBE0-D3(BJ)": 0.63, "r²SCAN-D4": 1.18, "B2GP-PLYP-D3(BJ)": 0.79, "CCSD(T)": 0.73}, {"member": "e⁻ + IrOF2 → IrOF⁻ + F", "ωB97M-V": 0.78, "PBE0-D3(BJ)": 0.86, "r²SCAN-D4": 1.16, "B2GP-PLYP-D3(BJ)": 0.77, "CCSD(T)": 0.6}, {"member": "e⁻ + PtOF2 → PtOF⁻ + F", "ωB97M-V": -0.95, "PBE0-D3(BJ)": -0.87, "r²SCAN-D4": -0.58, "B2GP-PLYP-D3(BJ)": -1.17, "CCSD(T)": -1.04}, {"member": "e⁻ + BOF2 → BOF⁻ + F", "ωB97M-V": 3.24, "PBE0-D3(BJ)": 3.19, "r²SCAN-D4": 3.24, "B2GP-PLYP-D3(BJ)": 3.19, "CCSD(T)": 3.21}, {"member": "e⁻ + AlOF2 → AlOF⁻ + F", "ωB97M-V": 3.44, "PBE0-D3(BJ)": 3.24, "r²SCAN-D4": 3.29, "B2GP-PLYP-D3(BJ)": 3.31, "CCSD(T)": 3.37}, {"member": "e⁻ + COF2 → FCO⁻ (much stretched) + F", "note": "FCO⁻ has 1 stretched or broken C–F bond (1.88 Å). Without the long bond, its pieces are CO (Hirshfeld charge -0.44) and F (Hirshfeld charge -0.56).", "ωB97M-V": 2.86, "PBE0-D3(BJ)": 3.1, "r²SCAN-D4": 3.05, "B2GP-PLYP-D3(BJ)": 2.81, "CCSD(T)": 2.81}, {"member": "e⁻ + SiOF2 → SiOF⁻ + F", "ωB97M-V": 3.17, "PBE0-D3(BJ)": 3.15, "r²SCAN-D4": 3.35, "B2GP-PLYP-D3(BJ)": 3.27, "CCSD(T)": 3.27}, {"member": "e⁻ + GeOF2 → GeOF⁻ + F", "ωB97M-V": 1.1, "PBE0-D3(BJ)": 1.16, "r²SCAN-D4": 1.29, "B2GP-PLYP-D3(BJ)": 1.19, "CCSD(T)": 1.25}, {"member": "e⁻ + SnOF2 → SnOF⁻ + F", "ωB97M-V": 0.62, "PBE0-D3(BJ)": 0.62, "r²SCAN-D4": 0.76, "B2GP-PLYP-D3(BJ)": 0.53, "CCSD(T)": 0.67}, {"member": "e⁻ + PbOF2 → PbOF⁻ + F", "ωB97M-V": -0.58, "PBE0-D3(BJ)": -0.58, "r²SCAN-D4": -0.45, "B2GP-PLYP-D3(BJ)": -0.86, "CCSD(T)": -0.65}, {"member": "e⁻ + POF2 → POF⁻ + F", "ωB97M-V": 2.42, "PBE0-D3(BJ)": 2.44, "r²SCAN-D4": 2.62, "B2GP-PLYP-D3(BJ)": 2.45, "CCSD(T)": 2.48}, {"member": "e⁻ + AsOF2 → AsOF⁻ + F", "ωB97M-V": 1.14, "PBE0-D3(BJ)": 1.14, "r²SCAN-D4": 1.29, "B2GP-PLYP-D3(BJ)": 0.93, "CCSD(T)": 1.14}, {"member": "e⁻ + SbOF2 → SbOF⁻ + F", "ωB97M-V": 1.4, "PBE0-D3(BJ)": 1.33, "r²SCAN-D4": 1.42, "B2GP-PLYP-D3(BJ)": 1.23, "CCSD(T)": 1.33}, {"member": "e⁻ + SOF2 → SOF⁻ + F", "ωB97M-V": 2.68, "PBE0-D3(BJ)": 2.66, "r²SCAN-D4": 2.8, "B2GP-PLYP-D3(BJ)": 2.59, "CCSD(T)": 2.63}, {"member": "e⁻ + SeOF2 → SeOF⁻ + F", "ωB97M-V": 1.93, "PBE0-D3(BJ)": 1.94, "r²SCAN-D4": 2.12, "B2GP-PLYP-D3(BJ)": 1.92, "CCSD(T)": 1.99}, {"member": "e⁻ + TeOF2 → TeOF⁻ + F", "ωB97M-V": 2.08, "PBE0-D3(BJ)": 2.07, "r²SCAN-D4": 2.3, "B2GP-PLYP-D3(BJ)": 2.13, "CCSD(T)": 2.23}], "agreement": {"margin": 0.05, "all methods": {"on_each_member's_sign": {"agree": 29, "disagree": 2}, "on_each_pair's_order": {"agree": 418, "disagree": 34, "too_close_to_tell": 13}}, "PBE0-D3(BJ) against ωB97M-V": {"on_each_member's_sign": {"agree": 30, "disagree": 1}, "on_each_pair's_order": {"agree": 446, "disagree": 1, "too_close_to_tell": 18}, "mean_difference": 0.00677, "mean_absolute_difference_as_percent_of_the_mean_size": 3.2, "mean_absolute_difference_in_changes_between_members_as_percent_of_their_mean_size": 6.4}, "r²SCAN-D4 against ωB97M-V": {"on_each_member's_sign": {"agree": 30, "disagree": 1}, "on_each_pair's_order": {"agree": 440, "disagree": 14, "too_close_to_tell": 11}, "mean_difference": 0.279, "mean_absolute_difference_as_percent_of_the_mean_size": 11.3, "mean_absolute_difference_in_changes_between_members_as_percent_of_their_mean_size": 13.7}, "B2GP-PLYP-D3(BJ) against ωB97M-V": {"on_each_member's_sign": {"agree": 29, "disagree": 2}, "on_each_pair's_order": {"agree": 435, "disagree": 13, "too_close_to_tell": 17}, "mean_difference": -0.0268, "mean_absolute_difference_as_percent_of_the_mean_size": 7.7, "mean_absolute_difference_in_changes_between_members_as_percent_of_their_mean_size": 15.8}, "CCSD(T) against ωB97M-V": {"on_each_member's_sign": {"agree": 30, "disagree": 1}, "on_each_pair's_order": {"agree": 442, "disagree": 14, "too_close_to_tell": 9}, "mean_difference": 0.0416, "mean_absolute_difference_as_percent_of_the_mean_size": 5.5, "mean_absolute_difference_in_changes_between_members_as_percent_of_their_mean_size": 10.3}}}]}